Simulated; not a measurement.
{"formula": "Ca5YMg4", "space_group": "Pmmm", "property": "Bader charges", "method": {"name": "r²SCAN, with Bader's analysis of the density", "program": "our DFT code", "known_error": "In our tests on over 100 crystals, our DFT code's and VASP's mean charges of an element differed by 0.01 e in the median, and by about 0.3 e at most, in perchlorates, where our DFT code's match a calculation with all the electrons."}, "notes": ["Sites are numbered by element in the order of the structure's list, and are given only where an element's atoms differ by 0.05 e or more.", "A Bader charge is not an oxidation state: in a salt it's usually smaller, and in an alloy it also counts how the atoms share the space.", "Our own script averages the atoms' charges, and gives any maximum of the density on a bond between two like atoms of a non-metal or metalloid to those atoms.", "Electrons between the atoms, as in an electride, count as an atom's unless the density has a maximum there.", "The remaining notes are on the crystal's structure and ground state.", "r²SCAN can give a metal moments that are too large, or that the real one lacks, and can choose the wrong order."], "values": {"mean_charges_e": {"Ca": 1.17, "Y": -0.9, "Mg": -1.24}, "charges_of_unlike_sites_e": {"Ca1": 1.2, "Ca2": 1.19, "Ca3": 1.2, "Ca4": 1.13, "Ca5": 1.21, "Ca6": 1.14, "Mg1": -1.28, "Mg2": -1.21}, "mean_basin_volumes_Å3": {"Ca": 18.7, "Y": 53.7, "Mg": 44.9}}, "structure": {"cell": {"a": 3.914, "b": 7.919, "c": 21.071}, "sites": [["Ca", "1a", 0, 0, 0], ["Ca", "1e", 0, 0.5, 0], ["Ca", "2q", 0, 0, 0.1894], ["Ca", "2q", 0, 0, 0.3865], ["Ca", "2r", 0, 0.5, 0.1927], ["Ca", "2r", 0, 0.5, 0.3788], ["Y", "2p", 0.5, 0.2703, 0.5], ["Mg", "4v", 0.5, 0.2389, 0.288], ["Mg", "4v", 0.5, 0.253, 0.0947]], "relaxed_in": "r²SCAN", "starting_structure": "a calculated one from the Alexandria database"}, "ground_state": {"method": "r²SCAN", "program": "our DFT code", "energy_above_hull_meV_per_atom": 56, "magnetic_order": "antiferromagnetic"}, "notes_on_the_results": {"notes": ["The remaining notes are on the crystal's structure and ground state.", "The crystal's relaxation began in space group P4/mmm with 10 atoms in the primitive cell, and didn't keep that symmetry.", "Against the structure on which the magnetic orders were first compared, the lowest one's relaxation shifts atoms by up to 0.16 Å."]}, "run_times": {"this_property": ["Our DFT code, r²SCAN single point with Bader charges (40 atoms, 128 k-points, spin-polarised): 6.5 min on 16 vCPUs (AMD EPYC)."]}}